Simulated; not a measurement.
{"formula": "SrMnAsF", "space_group": "P4/nmm", "property": "lattice thermal conductivity", "of": {"temperature_K": 600}, "method": {"name": "the phonons' Boltzmann equation with three-phonon, four-phonon and isotope scattering but none by spins, and wave-like tunnelling between branches, on forces from r²SCAN", "program": "The DFT code, phono3py 4.13 and FourPhonon 1.3, with our own scripts for the force constants", "known_error": "In our test of r²SCAN near 300 K on 44 crystals that are bonded in three dimensions, it lay typically 13% above single crystals' measured values and 50% above polycrystals', and one in ten was off by a factor of 2. None of those was a metal or a magnet, or held hydrogen."}, "notes": ["The crystal is taken as perfectly ordered, and any mixing of its elements on one kind of site, as in a solid solution, would usually lower the conductivity, and greatly if their masses differ widely.", "The conductivity is a mean over directions, for the perfect lattice as it is at 0 K, whether or not that survives to this temperature.", "The force constants were fitted to the forces in 90 randomly displaced supercells, with Born charges found by perturbation theory with PBEsol+U, on the crystal as relaxed in that, with a U of 3.9 eV on Mn.", "The forces are those of the antiferromagnetic state that was calculated, at 0 K. Heat that the spins carry is left out, and so is their scattering of phonons. That scattering would lower the lattice's part, above all where the spins are disordered. In our test at 300 K, MnF₂, MnO and MnTe, and NiO and Fe₂O₃ with a U, came out at 0.7 to 1.4 times their measured conductivities, but Cr₂O₃ at 3.4 times.", "The strongest bonds set the cubic forces' share, which says little of a loosely held atom.", "The carriers' medians are weighted by the heat that each mode carries, and that of the free path needn't be the product of the other two. These medians follow whichever modes still carry the heat, so more scattering can raise them.", "Branches are counted from the lowest at each wavevector.", "The phonons' mesh has 1,183 wavevectors, and a listed mode's share of the heat is that of all its equivalent wavevectors together. The modes nearest Γ also stand for the longer waves that the mesh misses, so their shares, and those of the lowest frequencies, depend on the mesh.", "Tunnelling between branches is in the conductivity, and is left out of the shares of the heat and of the medians.", "The heat capacity and the diffusivity too are the vibrations' alone.", "Wavevectors q are in the reciprocal axes of the conventional cell.", "The remaining notes are on the crystal's structure and ground state.", "r²SCAN can choose the wrong magnetic order, or give one to a crystal that really has none."], "caution": "The crystal's structure or ground state is in some doubt; see the notes after the results.", "values": {"conductivity_W_per_m_K": 3.2, "conductivity_by_axis_W_per_m_K": {"a": 3.8, "b": 3.8, "c": 2.1}, "isotopically_pure_conductivity_W_per_m_K": 3.2, "conductivity_in_100_nm_grains_W_per_m_K": 2.4, "conductivity_by_axis_within_one_100_nm_grain_W_per_m_K": {"a": 2.9, "b": 2.9, "c": 1.4}, "frequency_below_which_heat_is_carried_in_100_nm_grains_cm-1": {"50%": 74, "90%": 175}, "percent_of_heat_by_the_lowest_three_branches_in_100_nm_grains": 59, "lattice_thermal_diffusivity_mm2_per_s": 1.5, "isochoric_heat_capacity_MJ_per_m3_K": 2.1, "heat_carriers": {"median_free_path_nm": 12, "median_speed_km_per_s": 2.4, "median_lifetime_ps": 4.7, "percent_of_heat_capacity_that_carries_half_the_heat": 1.8}, "frequency_below_which_heat_is_carried_cm-1": {"50%": 59, "90%": 144}, "percent_of_heat_by_frequency_cm-1": {"0 to 25": 13, "25 to 50": 30, "50 to 75": 18, "75 to 100": 17, "100 to 125": 9, "125 to 150": 3, "150 to 175": 2, "175 to 200": 2, "200 to 225": 1, "over 225": 5}, "percent_of_heat_by_branch": {"1": 23, "2": 19, "3": 26, "4": 4, "5": 7, "6": 4, "7 to 24": 17}, "modes_that_carry_the_most_heat": [{"branch": 3, "at": "q = (1/13, 0, 0)", "equivalent_wavevectors": 4, "frequency_cm-1": 30, "speed_km_per_s": 4.8, "lifetime_ps": 46, "percent_of_heat": 6.1}, {"branch": 3, "at": "q = (0, 0, 1/7)", "equivalent_wavevectors": 2, "frequency_cm-1": 21, "speed_km_per_s": 4.0, "lifetime_ps": 100, "percent_of_heat": 3.7}, {"branch": 1, "at": "q = (1/13, 0, 1/7)", "equivalent_wavevectors": 8, "frequency_cm-1": 20, "speed_km_per_s": 2.4, "lifetime_ps": 62, "percent_of_heat": 3.3}, {"branch": 2, "at": "q = (1/13, 1/13, 0)", "equivalent_wavevectors": 4, "frequency_cm-1": 27, "speed_km_per_s": 3.0, "lifetime_ps": 58, "percent_of_heat": 2.5}, {"branch": 3, "at": "q = (1/13, 0, 1/7)", "equivalent_wavevectors": 8, "frequency_cm-1": 38, "speed_km_per_s": 4.5, "lifetime_ps": 11, "percent_of_heat": 2.2}, {"branch": 1, "at": "q = (1/13, 0, 0)", "equivalent_wavevectors": 4, "frequency_cm-1": 16, "speed_km_per_s": 2.5, "lifetime_ps": 53, "percent_of_heat": 2.0}, {"branch": 3, "at": "q = (1/13, 1/13, 0)", "equivalent_wavevectors": 4, "frequency_cm-1": 39, "speed_km_per_s": 4.3, "lifetime_ps": 19, "percent_of_heat": 1.8}, {"branch": 2, "at": "q = (1/13, 1/13, 1/7)", "equivalent_wavevectors": 8, "frequency_cm-1": 30, "speed_km_per_s": 2.9, "lifetime_ps": 20, "percent_of_heat": 1.4}], "heat_capacity_weighted_anharmonic_linewidth_percent_of_frequency": 2.9, "cubic_forces_at_classical_thermal_displacements_percent_of_harmonic": 29, "four_phonon_percent_of_heat_carrying_phonons_scattering": 13, "tunnelling_percent_of_conductivity": 5}, "structure": {"origin_choice": 2, "cell": {"a": 4.129, "c": 9.104}, "sites": [["Sr", "2c", 0.25, 0.25, 0.3485], ["Mn", "2a", 0.75, 0.25, 0], ["As", "2c", 0.25, 0.25, 0.835], ["F", "2b", 0.75, 0.25, 0.5]], "relaxed_in": "r²SCAN", "starting_structure": "a calculated one from the Open Quantum Materials Database"}, "ground_state": {"method": "r²SCAN", "program": "dft", "energy_above_hull_meV_per_atom": 0, "magnetic_order": "antiferromagnetic"}, "notes_on_the_results": {"notes": ["The conductivity would be 18% higher without four-phonon scattering, and 3% lower in the relaxation-time approximation.", "Our own correction for the longest sound waves, which phono3py's mesh samples poorly, gives 10% of the conductivity.", "The grains' walls are taken to scatter every phonon. The conductivity in grains includes 0.15 W/(m K) of tunnelling, which was calculated again with the walls' scattering added to the modes' widths. The values by axis within one grain include tunnelling.", "Tunnelling isn't calculated again for the mean values without four-phonon scattering and with one isotope of each element, but is held at 0.15 W/(m K).", "By the fitted force constants, the lowest optical mode at Γ is 75 cm⁻¹, moving the atoms mostly perpendicular to c, with 46% of its kinetic energy on Sr, 24% on Mn and 22% on As; and the lowest mode of the waves that double the cell, at Z, is 45 cm⁻¹, moving the atoms mostly perpendicular to c, with 52% of its kinetic energy on As and 44% on Mn. A mode can be low because its atoms are heavy, so these shares needn't show which atom is held most loosely.", "A separate calculation of its harmonic spectrum, by frozen waves, found no imaginary mode at its own wavevectors.", "The remaining notes are on the crystal's structure and ground state.", "Without a U, the gap in r²SCAN of a compound with moments on an open d shell can be several times too narrow."]}, "run_times": {"this_property": ["Drawing of randomly displaced supercells: 1 s on 4 vCPUs (Intel Xeon).", "r²SCAN single point, 80 runs (spin-polarised): from 10 s (32 atoms, 2×2×2 k-mesh) to 42 s (40 atoms, 3×3×3 k-mesh) on 16 vCPUs, summing to 25 min.", "r²SCAN single point, 14 runs (24 atoms, 12 k-points, spin-polarised): 23 to 33 s each on 4 vCPUs (AMD EPYC), summing to 6.1 min.", "PBEsol+U single point, 2 runs (8 atoms, spin-polarised): 8 s (64 k-points) and 14 s (256 k-points) on 4 vCPUs (AMD EPYC).", "PBEsol+U relaxation (8 atoms, 64 k-points, spin-polarised, 6 steps): 15 s on 4 vCPUs (AMD EPYC).", "PBEsol+U single point with band energies, 6 runs (8 atoms, 256 k-points, spin-polarised): from 13 s (bands at 6 k-points) to 22 s (bands at 55 k-points) on 4 vCPUs (AMD EPYC), summing to 1.7 min.", "PBEsol+U DFPT permittivity and Born charges with their ground state (8 atoms, 144 k-points, further k-points of its own for the field's response, spin-polarised): 30 s on 16 vCPUs (AMD EPYC).", "phono3py and FourPhonon, phonon Boltzmann transport with three-phonon scattering and randomly sampled four-phonon processes, after a fit of force constants to given forces (8 atoms, 1,183 three-phonon q-points): 2.0 min on 16 vCPUs (AMD EPYC).", "Together these used 7.9 vCPU-hours."]}}